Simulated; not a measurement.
{"film": "amorphous InGaZnO₄ of low density (5.53 g/cm³)", "defect": "none", "method": "Plane-wave PAW DFT in VASP 6.6.1, with the potentials In_d, Ga_d_GW, Zn, O and H, at 450 eV, in a periodic amorphous cell of about 72 metal atoms, made self-consistent at the one k-point (¼, ¼, ¼). Each run begins with a rough one in PBEsol, which in a charged cell gives a BRMIX warning, as it starts from neutral atoms. Every run is a single point at a structure that r²SCAN relaxed in our DFT code, in a cell that a learned potential had quenched. The O K edge is the absorption of X-rays by one O's 1s electron, in the dipole approximation, as the mean of three polarisations. The cell is made self-consistent, without spin, with a whole 1s electron or half of one taken from that O and from the cell, in the meta-GGA r²SCAN or LAK. With that density held, the empty levels are found at four special k-points. A line's energy is its level, plus the cost in total energy of the whole hole in the same functional, plus one constant for each method, which puts crystalline ZnO's highest peak at 537.6 eV, the median of seven published spectra, which span 1.1 eV. Lines are Gaussians, 1 eV wide at half height, and there are no vibrations or excitations of a second electron. Everything is for 528 to 548 eV. The edge is where the cross-section first reaches 0.25 Mb, the mean energy is weighted by it, and a peak is a maximum that stands out by 3% of the highest. An initial-state shift is the depth of r²SCAN's 1s level with no hole, less the mean in the perfect cell. The O were drawn at random. In, Ga and Zn count as bonded to O within 2.65, 2.35 and 2.5 Å, and to H within 2.45, 2.2 and 2.25, and H to O within 1.3.", "film's_making": "The film is modelled by 8 cubic, periodic and stoichiometric cells of 168 atoms, with no surface and no hydrogen of their own. A learned potential cooled each from a melt, at 10 K/ps from 1,900 to 700 K, in a swollen box that it then released, which left it less dense, with wider voids. r²SCAN relaxed the cells to zero pressure, though a cube keeps a shear stress of about 1 GPa, and aged them: it put a vacancy (neutral, and +2) or a proton at each O, or a hydride beside each metal atom, relaxed, undid that and relaxed again, and kept any form that was over 0.04 eV lower with no O–O or metal–metal bond. A wider search can still find lower ones. A sputtered or ALD film isn't made so, and its structure may differ.", "known_errors": "At three sites in r²SCAN with a whole hole, a 3×3×3 mesh in place of the four k-points changed the cross-section by 1% on average, and moved the edge and peaks by at most 0.1 eV, though a faint peak can come or go. No larger cell was tried, and no second code has repeated a spectrum.", "lab_check": "Six measured peaks of crystalline β-Ga₂O₃, In₂O₃ and Mg(OH)₂ were compared with our nearest ones. On the scale that we had fixed beforehand, from the highest peaks of ZnO and MgO, r²SCAN's with a whole hole were 1.0 eV off on average, or 30% of the peaks' spacing, which misses our bar of 15%. That matched different peaks of MgO, so after seeing the spectra we set the scale here on ZnO alone. On it the miss is 0.5 eV (15%) with a whole hole in either functional, which is no fresh test. Half a hole does as well on the oxides, but gives no separate first peak in the hydroxide. The heights weren't checked, and we found no measured spectrum of a film like these or of a defect.", "series": "O K edges: perfect cells of amorphous InGaZnO₄ of low density (5.53 g/cm³)", "cell": {"name": "cell 1", "atoms": "In24 Ga24 Zn24 O96", "side_Å": 13.11, "film's_density_g/cm³": 5.53}, "atoms": [{"O": "atom 108", "neighbours_(and_how_many_O_each_metal_has)": "In at 2.08 Å (5 O), In at 2.12 Å (5 O), In at 2.33 Å (6 O), In at 2.34 Å (6 O)", "initial-state_shift_in_r²SCAN_eV": 0.16, "cross-section_in_Mb_at_every_0.5_eV_from_528_eV": {"r²SCAN, whole hole": "0.00 0.00 0.00 0.00 0.01 0.06 0.15 0.28 0.56 1.01 1.27 1.13 0.80 0.58 0.48 0.46 0.50 0.55 0.55 0.55 0.59 0.59 0.58 0.57 0.54 0.55 0.56 0.51 0.44 0.38 0.32 0.30 0.34 0.37 0.35 0.36 0.43 0.47 0.46 0.45 0.47"}, "peaks_in_eV_(and_Mb)": {"r²SCAN, whole hole": "533.0 (1.27), 538.2 (0.60)", "r²SCAN, half a hole": "533.2 (1.36), 537.8 (0.71), 540.7 (0.70)", "LAK, whole hole": "532.9 (1.25), 538.0 (0.55)"}, "edge_eV": {"r²SCAN, whole hole": 531.42, "r²SCAN, half a hole": 531.27, "LAK, whole hole": 531.36}, "mean_energy_eV": {"r²SCAN, whole hole": 538.44, "r²SCAN, half a hole": 538.47, "LAK, whole hole": 538.41}}, {"O": "atom 126", "neighbours_(and_how_many_O_each_metal_has)": "Zn at 1.90 Å (4 O), Ga at 1.95 Å (5 O), Zn at 1.98 Å (4 O), In at 2.32 Å (6 O)", "initial-state_shift_in_r²SCAN_eV": 0.27, "cross-section_in_Mb_at_every_0.5_eV_from_528_eV": {"r²SCAN, whole hole": "0.00 0.00 0.00 0.00 0.00 0.00 0.02 0.05 0.12 0.26 0.46 0.73 1.07 1.26 1.15 0.98 0.88 0.80 0.70 0.62 0.60 0.74 0.84 0.77 0.68 0.53 0.40 0.33 0.34 0.37 0.39 0.39 0.39 0.41 0.42 0.44 0.44 0.39 0.34 0.30 0.27"}, "peaks_in_eV_(and_Mb)": {"r²SCAN, whole hole": "534.5 (1.26), 538.9 (0.84), 545.8 (0.44)", "r²SCAN, half a hole": "534.6 (1.18), 539.5 (1.04), 545.5 (0.52)", "LAK, whole hole": "534.4 (1.23), 539.1 (0.81), 545.7 (0.43)"}, "edge_eV": {"r²SCAN, whole hole": 532.48, "r²SCAN, half a hole": 532.45, "LAK, whole hole": 532.38}, "mean_energy_eV": {"r²SCAN, whole hole": 538.7, "r²SCAN, half a hole": 538.98, "LAK, whole hole": 538.65}}, {"O": "atom 116", "neighbours_(and_how_many_O_each_metal_has)": "Zn at 1.93 Å (4 O), Zn at 2.01 Å (4 O), In at 2.17 Å (5 O), In at 2.43 Å (5 O)", "initial-state_shift_in_r²SCAN_eV": 0.18, "cross-section_in_Mb_at_every_0.5_eV_from_528_eV": {"r²SCAN, whole hole": "0.00 0.00 0.00 0.00 0.00 0.01 0.06 0.22 0.53 0.76 0.76 0.77 0.90 0.94 0.90 0.89 0.87 0.84 0.73 0.61 0.57 0.56 0.55 0.53 0.55 0.52 0.46 0.43 0.40 0.37 0.34 0.35 0.32 0.29 0.30 0.30 0.30 0.30 0.32 0.33 0.36"}, "peaks_in_eV_(and_Mb)": {"r²SCAN, whole hole": "532.7 (0.78), 534.3 (0.94)", "r²SCAN, half a hole": "536.2 (1.10)", "LAK, whole hole": "534.2 (0.93), 540.0 (0.54)"}, "edge_eV": {"r²SCAN, whole hole": 531.56, "r²SCAN, half a hole": 531.33, "LAK, whole hole": 531.48}, "mean_energy_eV": {"r²SCAN, whole hole": 538.13, "r²SCAN, half a hole": 538.3, "LAK, whole hole": 538.07}}, {"O": "atom 117", "neighbours_(and_how_many_O_each_metal_has)": "Zn at 1.91 Å (4 O), Zn at 2.04 Å (5 O), Zn at 2.06 Å (4 O), In at 2.14 Å (6 O)", "initial-state_shift_in_r²SCAN_eV": 0.22, "cross-section_in_Mb_at_every_0.5_eV_from_528_eV": {"r²SCAN, whole hole": "0.00 0.00 0.00 0.00 0.00 0.01 0.04 0.11 0.25 0.40 0.63 0.93 1.21 1.23 1.05 0.97 0.87 0.75 0.63 0.55 0.58 0.62 0.65 0.61 0.53 0.46 0.41 0.39 0.39 0.41 0.47 0.48 0.40 0.33 0.32 0.35 0.39 0.36 0.33 0.32 0.32"}, "peaks_in_eV_(and_Mb)": {"r²SCAN, whole hole": "534.2 (1.27), 539.0 (0.65), 543.3 (0.49), 546.1 (0.39)", "r²SCAN, half a hole": "534.5 (1.28), 539.0 (0.80), 543.0 (0.63), 545.6 (0.45)", "LAK, whole hole": "534.2 (1.24), 539.0 (0.62), 543.3 (0.48), 546.0 (0.37)"}, "edge_eV": {"r²SCAN, whole hole": 532.0, "r²SCAN, half a hole": 531.94, "LAK, whole hole": 531.96}, "mean_energy_eV": {"r²SCAN, whole hole": 538.42, "r²SCAN, half a hole": 538.65, "LAK, whole hole": 538.37}}, {"O": "atom 95", "neighbours_(and_how_many_O_each_metal_has)": "Zn at 1.98 Å (4 O), In at 2.11 Å (6 O), In at 2.13 Å (6 O), Zn at 2.19 Å (5 O)", "initial-state_shift_in_r²SCAN_eV": -0.47, "cross-section_in_Mb_at_every_0.5_eV_from_528_eV": {"r²SCAN, whole hole": "0.00 0.00 0.00 0.00 0.01 0.03 0.10 0.25 0.49 0.66 0.73 0.73 0.69 0.63 0.66 0.65 0.59 0.63 0.80 1.05 1.12 0.98 0.84 0.79 0.73 0.62 0.48 0.41 0.35 0.30 0.26 0.23 0.22 0.23 0.26 0.29 0.31 0.32 0.35 0.38 0.38"}, "peaks_in_eV_(and_Mb)": {"r²SCAN, whole hole": "533.3 (0.74), 535.2 (0.67), 537.9 (1.13)", "r²SCAN, half a hole": "533.3 (0.77), 534.8 (0.74), 538.1 (1.29)", "LAK, whole hole": "533.4 (0.74), 537.9 (1.04)"}, "edge_eV": {"r²SCAN, whole hole": 531.49, "r²SCAN, half a hole": 531.39, "LAK, whole hole": 531.41}, "mean_energy_eV": {"r²SCAN, whole hole": 538.35, "r²SCAN, half a hole": 538.62, "LAK, whole hole": 538.32}}, {"O": "atom 90", "neighbours_(and_how_many_O_each_metal_has)": "Ga at 1.80 Å (4 O), Zn at 2.06 Å (4 O), In at 2.17 Å (6 O)", "initial-state_shift_in_r²SCAN_eV": -0.13, "cross-section_in_Mb_at_every_0.5_eV_from_528_eV": {"r²SCAN, whole hole": "0.00 0.00 0.00 0.00 0.01 0.04 0.13 0.25 0.39 0.59 0.78 0.87 0.93 1.02 1.03 0.90 0.85 0.81 0.68 0.58 0.52 0.54 0.56 0.48 0.41 0.42 0.45 0.45 0.43 0.42 0.36 0.33 0.32 0.32 0.34 0.36 0.34 0.34 0.35 0.36 0.38"}, "peaks_in_eV_(and_Mb)": {"r²SCAN, whole hole": "534.8 (1.05), 538.8 (0.56), 541.2 (0.45)", "r²SCAN, half a hole": "534.7 (1.14), 538.5 (0.75), 544.9 (0.43)", "LAK, whole hole": "534.5 (1.03), 541.2 (0.42)"}, "edge_eV": {"r²SCAN, whole hole": 531.52, "r²SCAN, half a hole": 531.67, "LAK, whole hole": 531.4}, "mean_energy_eV": {"r²SCAN, whole hole": 538.23, "r²SCAN, half a hole": 538.51, "LAK, whole hole": 538.18}}, {"O": "atom 162", "neighbours_(and_how_many_O_each_metal_has)": "Zn at 1.91 Å (4 O), Zn at 2.04 Å (4 O), In at 2.18 Å (6 O), In at 2.25 Å (5 O)", "initial-state_shift_in_r²SCAN_eV": -0.31, "cross-section_in_Mb_at_every_0.5_eV_from_528_eV": {"r²SCAN, whole hole": "0.00 0.00 0.00 0.00 0.00 0.02 0.06 0.17 0.34 0.55 0.76 0.82 0.76 0.81 0.88 0.90 0.90 0.83 0.74 0.73 0.74 0.66 0.62 0.64 0.62 0.53 0.46 0.47 0.50 0.46 0.36 0.30 0.31 0.32 0.32 0.34 0.37 0.35 0.31 0.29 0.29"}, "peaks_in_eV_(and_Mb)": {"r²SCAN, whole hole": "533.3 (0.83), 535.8 (0.90), 539.6 (0.65), 542.0 (0.50), 546.0 (0.37)", "r²SCAN, half a hole": "533.2 (0.77), 536.3 (1.02), 539.4 (0.86), 545.7 (0.42)", "LAK, whole hole": "533.3 (0.83), 535.5 (0.86), 537.7 (0.73), 539.7 (0.61), 542.0 (0.49), 545.9 (0.36)"}, "edge_eV": {"r²SCAN, whole hole": 531.75, "r²SCAN, half a hole": 531.6, "LAK, whole hole": 531.71}, "mean_energy_eV": {"r²SCAN, whole hole": 538.42, "r²SCAN, half a hole": 538.66, "LAK, whole hole": 538.39}}, {"O": "atom 72", "neighbours_(and_how_many_O_each_metal_has)": "Ga at 1.86 Å (4 O), In at 2.20 Å (6 O), In at 2.22 Å (5 O), In at 2.29 Å (5 O)", "initial-state_shift_in_r²SCAN_eV": 0.32, "cross-section_in_Mb_at_every_0.5_eV_from_528_eV": {"r²SCAN, whole hole": "0.00 0.00 0.00 0.00 0.00 0.00 0.02 0.08 0.27 0.59 0.90 1.04 0.97 0.77 0.62 0.60 0.61 0.63 0.67 0.68 0.66 0.69 0.78 0.81 0.80 0.79 0.71 0.63 0.53 0.42 0.35 0.31 0.29 0.27 0.29 0.29 0.28 0.31 0.32 0.32 0.32"}, "peaks_in_eV_(and_Mb)": {"r²SCAN, whole hole": "533.6 (1.05), 537.4 (0.69), 539.4 (0.81)", "r²SCAN, half a hole": "533.7 (0.97), 540.3 (1.01)", "LAK, whole hole": "533.4 (1.00), 537.5 (0.66), 539.8 (0.77)"}, "edge_eV": {"r²SCAN, whole hole": 531.97, "r²SCAN, half a hole": 531.81, "LAK, whole hole": 531.88}, "mean_energy_eV": {"r²SCAN, whole hole": 538.55, "r²SCAN, half a hole": 538.83, "LAK, whole hole": 538.52}}], "mean_spectrum_of_those_atoms": {"cross-section_in_Mb_at_every_0.5_eV_from_528_eV": {"r²SCAN, whole hole": "0.00 0.00 0.00 0.00 0.00 0.02 0.07 0.18 0.37 0.60 0.79 0.88 0.92 0.91 0.85 0.79 0.76 0.73 0.69 0.67 0.67 0.67 0.68 0.65 0.61 0.55 0.49 0.45 0.42 0.39 0.36 0.34 0.32 0.32 0.32 0.34 0.36 0.36 0.35 0.34 0.35", "r²SCAN, half a hole": "0.00 0.00 0.00 0.00 0.01 0.05 0.11 0.22 0.38 0.57 0.74 0.83 0.90 0.95 0.93 0.90 0.90 0.88 0.83 0.80 0.81 0.85 0.86 0.84 0.79 0.71 0.64 0.59 0.54 0.49 0.45 0.42 0.39 0.39 0.39 0.41 0.41 0.39 0.38 0.39 0.39", "LAK, whole hole": "0.00 0.00 0.00 0.00 0.01 0.03 0.09 0.20 0.40 0.63 0.79 0.87 0.91 0.88 0.81 0.76 0.73 0.69 0.65 0.64 0.64 0.64 0.64 0.62 0.58 0.52 0.47 0.44 0.41 0.38 0.35 0.33 0.32 0.31 0.32 0.34 0.35 0.35 0.34 0.34 0.35"}, "peaks_in_eV_(and_Mb)": {"r²SCAN, whole hole": "534.1 (0.92)", "r²SCAN, half a hole": "534.6 (0.95), 538.9 (0.86)", "LAK, whole hole": "534.1 (0.91)"}, "edge_eV": {"r²SCAN, whole hole": 531.72, "r²SCAN, half a hole": 531.6, "LAK, whole hole": 531.65}, "mean_energy_eV": {"r²SCAN, whole hole": 538.41, "r²SCAN, half a hole": 538.63, "LAK, whole hole": 538.36}}, "run_times": ["r²SCAN ground state, with core levels and field gradients, in VASP (168 atoms): 1,008 s on 16 vCPUs (AMD EPYC).", "r²SCAN single point with a core hole, and its absorption at that density, in VASP, 8 runs (168 atoms): 1,493 to 3,089 s each on 16 vCPUs (AMD EPYC, Intel Xeon).", "r²SCAN single point with half a core hole, and its absorption at that density, in VASP, 8 runs (168 atoms): 1,652 to 5,031 s each on 16 vCPUs (AMD EPYC, Intel Xeon).", "LAK single point with a core hole, and its absorption at that density, in VASP, 8 runs (168 atoms): 1,500 to 3,001 s each on 16 vCPUs (AMD EPYC, Intel Xeon).", "LAK ground state, with core levels and field gradients, in VASP (168 atoms): 863 s on 16 vCPUs (AMD EPYC)."]}